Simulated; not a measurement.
{"title": "Selective deposition: binding and first reactions of MoCl₅ [molybdenum pentachloride] on bare amorphous HfO₂", "notation": "A star marks what is bound to the surface.", "series": [{"series": "Selective deposition: MoCl₅ [molybdenum pentachloride] on each surface", "what_changes": "the surface"}, {"series": "Selective deposition: each precursor on bare amorphous HfO₂", "what_changes": "the precursor"}], "method": {"slab": "The slab was cut from a glass that the learned potential PET-MAD-S 1.6 quenched from the melt, and that r²SCAN+rVV10 relaxed to zero stress. Its lower part is held, and carries three split water molecules. That potential placed the water, and annealed the slab, and r²SCAN+rVV10 then chose among several forms. For this record DFT relaxed all but the 49 held atoms of the slab's 93 (Hf₂₈H₆O₅₉), in a periodic cell of 11.05 by 10.82 Å at 92° (1.19 nm²) that is 30 Å high.", "dft": "Plane-wave PAW DFT, with a cutoff of 540 eV (around which the plane waves fade out), the Γ point alone, Gaussian smearing of 0.01 eV and a dipole correction. Each gas is one molecule in a box, at the same cutoff. Structures were converged on r²SCAN+rVV10's own forces, to 0.03 eV/Å unless a doubt says otherwise, by our optimiser, in which a learned potential only chooses the next point. Each energy is then a single point with a search for lower electronic states, magnetic ones included. The values in HSE06-D3(BJ), optB88-vdW, rev-vdW-DF2 and ωB97M-V are such single points on r²SCAN+rVV10's structures, and not those methods' own minima or saddles. ωB97M-V was run only where r²SCAN+rVV10 gives the slab a gap of over 1.2 eV in all the states concerned.", "search_for_poses": "Poses of the whole molecule were proposed by the learned potential PET-MAD-S 1.6.0 and another learned potential, from 208 starts and by brief heating. DFT relaxed 6 of the lowest. The bound state is the lowest that stayed whole, of those and of the reactions' own starts, and a lower one may exist.", "search_for_reactions": "The sorts of reaction were chosen by rule, from the molecule's groups and the face's sites. Each was searched with the potential PET-MAD (PET-MAD-S 1.6, learned from r²SCAN without spin), with D3(BJ) added, from many docked starts at a few sites of each kind and from the lowest poses, by climbing from half-made bonds and by driving them. A second search with a learned potential proposed further paths. DFT followed the likeliest paths of the likeliest sorts, going by their tops and by how firmly their products are held. A product is its own path's, and a lower one may lie at another site. No barrier was searched for between the gas, the bound state and a path's own start. A lower path, or another reaction altogether, may exist.", "warnings": "The optimiser's points go through the program's interface for dynamics, which can warn of a trajectory's energy whenever the search jumps to an unrelated structure. A real change of electronic state at a given structure shows against its single point, and is then listed as a doubt.", "states": "All of these are r²SCAN+rVV10's, unless a key names another method. An atom's number is its place in the cell, and a bonded neighbour is any atom within about 1.3 times the sum of the covalent radii, which at a saddle can be a mere contact. Energies count from the surface before the step, with any arriving gas far away. An imaginary wavenumber is from DFT's curvature along a direction that the optimiser's model gave, so its size is a lower limit. Atoms' moments are Hirshfeld's. A slab's gap and edges are those of the whole thin slab at its k-points, surface states and underside included, so they aren't the material's own. Where a molecule has no bound empty level, its LUMO is a state of its box. The dipole is the whole cell's, and is positive where its positive end is on top. Positions are those of the molecule and the atoms that hold it, with the vacuum along +z."}, "known_errors": ["This method's transition states missed our check against measurements: r²SCAN+rVV10 put 18 of 19, mostly of small molecules on silicon and metals, lower against the gas than experiments do, and was off by 0.38 eV on average (76% of their mean size, or 3.7 decades in a rate at 250 °C), and rev-vdW-DF2 by 0.30 eV (59%). A second check judged r²SCAN+rVV10's mean errors by pass marks that we fixed beforehand. Its measurements are mostly of small molecules, and its desorptions mostly of weakly bound ones, near 200 K. The 55 free-energy barriers to desorption from metals were 22% off, mostly too high, which passes, but is no better than guessing one value for all (rev-vdW-DF2 was 30% off, mostly too low, and misses). Without Au and Ag r²SCAN+rVV10's error is 32%, which would miss. The 31 on bare oxides and graphite were 18% off, which passes (rev-vdW-DF2 was 29% off, and misses). The 20 prefactors of desorption were 1.5 decades off, mostly too high, which only just passes, but is no better than guessing one value for all. The 16 free-energy barriers to a first reaction on metals were 26% off, mostly too low, which misses (rev-vdW-DF2 was 26% off, mostly too low, and misses). The 14 free-energy barriers to a layer's decomposition on metals were 51% off, mostly too high, which misses, and is no better than guessing one value for all (rev-vdW-DF2 was 50% off, and misses). The worst was four times too high, in a perfect layer that left its fragments no free site, and 3 more layers gave no value. The 10 chances that a precursor reacts at a collision were 4.2 decades off, too high in 8, which misses, and is no better than guessing one value for all (rev-vdW-DF2 was 4.0 decades off, too high in 8, and misses). About half of those references are our estimates from the dose that saturates a face, whereas the calculation is for its best site. The 12 chances that H₂ or CH₄ reacts at a collision with a metal were 1.6 decades off, too high in 12, which passes (rev-vdW-DF2 was 1.0 decades off, too high in 10, and passes). The 43 full layers' densities were 27% off, which misses. On metals the outcome was right for 42 of 43 molecules that react on heating, and 18 of 27 that leave whole, which misses. Another 5 of its slowest cases hadn't ended. No rate was checked for a precursor of Mo, Ru or Hf, on a native oxide, or for any precursor on a layer.", "In r²SCAN+rVV10, 39 bound states moved by 0.02 eV on average (1% of the binding), and by 0.2 eV at most. The tops of 34 fastest reactions moved by 0.11 eV (11% of the barrier): four were lower by 0.1 to 0.5 eV, and three were higher, the worst by 0.8 and 1.2 eV. Once a slower reaction's top fell by 0.5 eV, which made it the fastest. Both searches share their potentials and their rules for sites, so they can miss the same path.", "Outside the rates, energies are electronic ones, extrapolated to no smearing, with no zero-point, thermal or entropy terms and no spin–orbit coupling. They hold for this slab and coverage, and the slab's size wasn't varied for this case.", "The face is one ideal slab, without steps, defects or impurities other than any that its description names, and it carries one such molecule in each cell.", "These are calculated steps on ideal slabs, and no forecast of whether or where a film grows, even where the methods agree. A rule that we built on such steps called 22 of 50 published cases of selective deposition rightly (44%), where always saying “no selectivity” gets 25."], "doubts": ["This is one patch of 1.2 nm² of one glass, whose sites differ from each other and from other patches'."], "binding": {"value": {"quantity": "adsorption energy, which is negative where it binds. With its sign turned it's the barrier to desorption, if none lies in the way of adsorption", "eV": {"r²SCAN+rVV10": -3.35, "HSE06-D3(BJ)": -3.57, "optB88-vdW": -3.04, "rev-vdW-DF2": -2.83}, "agreement": "The slab's 4 methods with dispersion agree on the sign, and span 0.74 eV, or 22% of r²SCAN+rVV10's value."}, "relaxed_poses_above_the_lowest_in_r²SCAN+rVV10_eV": "0.00 (it reacted), 0.14 (it reacted), 0.36, 0.40, 0.41, 0.64. These are the relaxations' own energies, before any search for a lower magnetic state.", "held_by": "2 bonds between its Mo and the face's O and 3 bonds between its Cl and the face's Hf", "shortest_distances_Å": {"its Mo to the face's O": 1.86, "its Cl to the face's Hf": 2.57}, "its_most_stretched_bond": "Mo–Cl, by 16%", "states": {"the surface alone": {"bonded_neighbours_Å": {"O82": "Hf64 1.97, Hf74 2.01", "Hf84": "O68 2.01, O83 2.01, O54 2.02, O81 2.06, O78 2.22"}, "bader_charges_e": {"O82": -1.26, "Hf84": 2.67}, "gap_eV": {"r²SCAN+rVV10": 4.29, "HSE06-D3(BJ)": 5.35}, "band_edges_from_the_vacuum_eV": {"r²SCAN+rVV10": {"highest_filled": -7.09, "lowest_empty": -2.8}, "HSE06-D3(BJ)": {"highest_filled": -7.79, "lowest_empty": -2.43}}, "dipole_e_Å": -0.37}, "the free molecule": {"bonded_neighbours_Å": {"Mo94": "Cl99 2.22, Cl98 2.24, Cl95 2.24, Cl97 2.31, Cl96 2.31", "Cl97": "Mo94 2.31"}, "bader_charges_e": {"Mo94": 2.08, "Cl97": -0.46}, "moments_muB": {"molecule": 1.0, "Mo94": 0.79}, "homo_lumo_gap_eV": {"r²SCAN+rVV10": 0.49, "HSE06-D3(BJ)": 1.66}}, "the bound molecule": {"bonded_neighbours_Å": {"O82": "Mo94 1.86, Hf64 2.09, Hf74 2.21", "Hf84": "O81 2.00, O68 2.09, O54 2.18, O78 2.22, O83 2.28, Cl97 2.57, Cl98 2.65", "Mo94": "O82 1.86, O83 2.22, Cl95 2.28, Cl99 2.29, Cl98 2.49, Cl97 2.59, Cl96 2.68", "Cl97": "Hf84 2.57, Mo94 2.59"}, "bader_charges_e": {"O82": -1.14, "Hf84": 2.67, "Mo94": 2.25, "Cl97": -0.56, "sum over the atoms from the gas": -0.37}, "moments_muB": {"cell": 1.0, "Mo94": 0.83}, "gap_eV": {"r²SCAN+rVV10": 1.07, "HSE06-D3(BJ)": 2.26}, "dipole_e_Å": -0.9}}, "vibrations": {"method": "r²SCAN+rVV10, harmonic, with imaginary wavenumbers written as negative", "moving_atoms": "Cl5MoO2", "zero_point_energy_less_the_reactants_eV": 0.04, "wavenumbers_per_cm": [704, 612, 510, 421, 397, 373, 366, 303, 281, 269, 261, 224, 212, 184, 181, 169, 144, 121, 110, 100, 82, 77, 73, 41]}, "positions_Å": "O54 0.79 -3.93 14.07; Hf64 2.60 -0.70 14.63; O68 3.27 -2.72 14.20; Hf74 4.96 1.01 16.48; O78 1.23 -5.92 15.82; O81 3.70 -5.57 15.37; O82 3.18 -0.29 16.60; O83 1.48 -2.01 15.94; Hf84 2.40 -4.05 15.54; Mo94 2.51 -1.50 17.85; Cl95 0.67 -0.27 18.40; Cl96 4.40 0.11 18.86; Cl97 1.40 -3.84 17.91; Cl98 4.32 -3.01 17.05; Cl99 2.83 -2.20 20.00"}, "reactions": [{"sort": "scission of its Mo–Cl bond", "equation": "MoCl₅ → MoCl₄* + Cl*", "reacting_bonds": {"where_the_path's_search_began": "with the molecule's Mo brought to an O atom bonded to two Hf, and its Cl to a Hf atom bonded to five O", "bonds_to_form": ["Mo94–O82", "Cl95–Hf84"], "bonds_to_break": ["Mo94–Cl95"]}, "outcome": "No barrier was found along this path. DFT followed it downhill to the reacted state. It starts 0.49 eV below the reactants apart, with the gas's nearest atom 3.4 Å from one of the surface's. The product has a lower form, which a learned potential found and DFT relaxed, and the way to it wasn't calculated. The reaction energy is that form's.", "values": [{"quantity": "reaction energy with all the products on the surface, from the reactants apart", "eV": {"r²SCAN+rVV10": -3.83, "HSE06-D3(BJ)": -4.25, "optB88-vdW": -3.52, "rev-vdW-DF2": -3.3}, "agreement": "The slab's 4 methods with dispersion agree on the sign, and span 0.95 eV, or 25% of r²SCAN+rVV10's value."}], "states": [{"state": "the path's start", "is": "no minimum, but the point from which DFT's free relaxation began, as the potential's search placed it", "energy_eV": -0.49, "lengths_Å": {"Mo94–O82": 3.63, "Cl95–Hf84": 4.09, "Mo94–Cl95": 2.25}}, {"state": "the path's end", "is": "a minimum", "energy_eV": -3.57, "lengths_Å": {"Mo94–O82": 1.7, "Cl95–Hf84": 2.37, "Mo94–Cl95": 4.27}, "bonded_neighbours_Å": {"O82": "Mo94 1.70, Hf64 2.23", "Hf84": "O81 2.02, O68 2.07, O78 2.15, O83 2.15, O54 2.24, Cl95 2.37", "Mo94": "O82 1.70, Cl99 2.26, Cl96 2.29, Cl97 2.39, Cl98 2.41", "Cl95": "Hf84 2.37"}, "bader_charges_e": {"O82": -0.93, "Hf84": 2.67, "Mo94": 2.21, "Cl95": -0.67, "sum over the atoms from the gas": -0.49}, "moments_muB": {"cell": 1.0, "Mo94": 0.78}, "gap_eV": {"r²SCAN+rVV10": 1.43, "HSE06-D3(BJ)": 2.67}, "dipole_e_Å": -0.71, "other_bonds_since_the_reactants": "Hf74–Cl97 and Hf79–Cl98 formed, and Hf74–O82 parted"}, {"state": "the settled product", "bonded_neighbours_Å": {"O82": "Mo94 1.75, Hf74 2.27", "Hf84": "O81 2.04, O68 2.05, O78 2.12, O83 2.20, O54 2.26, Cl95 2.37", "Mo94": "O82 1.75, Cl97 2.25, Cl99 2.26, Cl96 2.26, Cl98 2.53", "Cl95": "Hf84 2.37"}, "bader_charges_e": {"O82": -1.04, "Hf84": 2.67, "Mo94": 2.21, "Cl95": -0.66}, "moments_muB": {"cell": 1.0, "Mo94": 0.78}, "gap_eV": {"r²SCAN+rVV10": 1.15, "HSE06-D3(BJ)": 2.39}, "dipole_e_Å": -0.74}], "positions_Å": {"the settled product": "O54 0.49 6.87 13.92; O68 3.09 8.13 14.22; Hf74 4.81 12.22 16.16; O78 1.02 5.01 15.75; Hf79 1.62 14.01 15.11; O81 3.51 5.30 15.04; O82 3.06 11.14 17.13; O83 1.09 8.67 15.79; Hf84 2.16 6.77 15.45; Mo94 2.08 11.45 18.54; Cl95 3.11 7.04 17.60; Cl96 -0.11 10.90 18.46; Cl97 2.91 12.74 20.18; Cl98 1.29 13.68 17.64; Cl99 2.52 9.60 19.76"}}], "rates": {"about": "Rates are by transition-state theory, from each named method's energies on r²SCAN+rVV10's structures, with a value for each temperature. The spread is the range of the methods' logarithms. rev-vdW-DF2 and optB88-vdW are close kin, so their agreement shows little. Gases are ideal, with their translation, rigid rotation, symmetry number and spin. Calculated vibrations are r²SCAN+rVV10's harmonic ones, of the whole molecule and of the surface's light atoms that it engages. A small imaginary one counts as real, and any under 50 cm⁻¹ is raised to that. Every site is taken to cover 0.2 nm², to match the calculated one, to ignore its neighbours and to trap each molecule that strikes it while it's empty. Desorption follows from that by detailed balance. “At once” marks a constant over kT/h, about 10¹³ s⁻¹, where this theory fails and no spread is given. A reaction's rate is how fast an unreacted site is converted for good, if that were its only reaction. A product can fall back until its by-product leaves, or until a further step uses it up, which is assumed to take a second. Only the time that a site spends unreacted is counted, so a rate can exceed that step's. A reaction with no barrier, whose product lies below the bound molecule, is taken straight from the gas, with no wait as that molecule, so its rate is an upper limit. The rate includes the wait for a molecule, so it can't exceed the collisions, and methods that all reach that limit may still differ on the barrier. Tunnelling, other conformers and a weakly bound molecule's free gliding are left out, so the spread isn't the whole error. These are single steps on an ideal face, and not rates of growth.", "celsius": [150, 250, 350, 450], "gas_pressure_Pa": 10, "log10_collisions_with_a_site_per_second": [4.2, 4.1, 4.1, 4.1], "the_whole_molecule": {"vibrations": "calculated", "entropy_of_adsorption_J_per_mol_K_at_250_C_and_1_bar": -203, "desorption": {"log10_prefactor_per_second_at_250_C": 18.5, "arrhenius_activation_energy_eV_at_250_C": {"r²SCAN+rVV10": 3.24, "rev-vdW-DF2": 2.71, "optB88-vdW": 2.93, "HSE06-D3(BJ)": 3.45}, "log10_rate_constant_per_second": {"r²SCAN+rVV10": [-20.1, -12.7, -7.7, -4.1], "rev-vdW-DF2": [-13.8, -7.6, -3.4, -0.4], "optB88-vdW": [-16.4, -9.7, -5.2, -1.9], "HSE06-D3(BJ)": [-22.6, -14.7, -9.4, -5.5], "spread": [8.8, 7.1, 6.0, 5.1]}}, "log10_share_of_sites_taken_if_it_did_not_react": {"r²SCAN+rVV10": [0.0, 0.0, 0.0, 0.0], "rev-vdW-DF2": [0.0, 0.0, 0.0, 0.0], "optB88-vdW": [0.0, 0.0, 0.0, 0.0], "HSE06-D3(BJ)": [0.0, 0.0, 0.0, 0.0], "spread": [0.0, 0.0, 0.0, 0.0]}}, "reactions": [{"equation": "MoCl₅ → MoCl₄* + Cl*", "note": "No barrier was found on the path to its product, so its rate is an upper limit.", "vibrations": "calculated", "log10_chance_that_a_colliding_molecule_reacts_before_it_leaves": {"r²SCAN+rVV10": [0.0, 0.0, 0.0, 0.0], "rev-vdW-DF2": [0.0, 0.0, 0.0, 0.0], "optB88-vdW": [0.0, 0.0, 0.0, 0.0], "HSE06-D3(BJ)": [0.0, 0.0, 0.0, 0.0], "spread": [0.0, 0.0, 0.0, 0.0]}, "log10_rate_per_site_per_second": {"r²SCAN+rVV10": [4.2, 4.1, 4.1, 4.1], "rev-vdW-DF2": [4.2, 4.1, 4.1, 4.1], "optB88-vdW": [4.2, 4.1, 4.1, 4.1], "HSE06-D3(BJ)": [4.2, 4.1, 4.1, 4.1], "spread": [0.0, 0.0, 0.0, 0.0]}}]}, "run_times": ["placing of the adsorbate's starts, by geometry alone: 4 s on 4 vCPUs (Intel Xeon).", "relaxations with a learned potential, and not DFT, 2 runs (99 atoms): 1 to 27 s each on one shared H100.", "anneals by molecular dynamics, and relaxations with a learned potential, and not DFT, 2 runs (99 atoms): 15 to 45 s each on one shared H100.", "search for poses with the learned potential PET-MAD-S 1.6.0 and D3 (99 atoms): 991 s on 16 vCPUs (AMD EPYC).", "r²SCAN+rVV10 relaxation, with the learned potential PET-MAD choosing the steps, 10 runs (93 to 99 atoms): 52 to 1,551 s each on 16 vCPUs (AMD EPYC, Intel Xeon).", "r²SCAN+rVV10 single point, with a search for lower electronic states, 7 runs (93 to 99 atoms): 90 to 463 s each on 16 vCPUs (AMD EPYC, Intel Xeon).", "r²SCAN+rVV10 relaxation of a molecule in the DFT code, with the learned potential PET-MAD choosing the steps (6 atoms): 104 s on 8 vCPUs (AMD EPYC).", "r²SCAN+rVV10 single point of a molecule in the DFT code, with a search for lower electronic states (6 atoms): 59 s on 8 vCPUs (AMD EPYC).", "search for the step's paths with the learned potential PET-MAD and D3(BJ) (99 atoms): 6,770 s on 16 vCPUs (AMD EPYC).", "first guesses at the step's saddles with the learned potential PET-MAD and D3(BJ) (99 atoms): 301 s on 16 vCPUs (AMD EPYC).", "searches for saddles and their ends with a learned potential, and not DFT, 3 runs (99 atoms): 15 to 168 s each on one shared H100.", "turning groups about their bonds, with no energies: 2 s on 4 vCPUs (AMD EPYC).", "checks of the proposed structures with the learned potential PET-MAD and D3(BJ) (99 atoms): 239 s on 8 vCPUs (AMD EPYC).", "r²SCAN+rVV10 search for saddles and their ends in the DFT code, with the learned potential PET-MAD choosing the steps (99 atoms): 1,984 s on 32 vCPUs (Intel Xeon).", "rev-vdW-DF2 single point, with a search for lower electronic states, 4 runs (93 to 99 atoms): 98 to 292 s each on 16 vCPUs (AMD EPYC, Intel Xeon).", "optB88-vdW single point, with a search for lower electronic states, 4 runs (93 to 99 atoms): 99 to 403 s each on 16 vCPUs (AMD EPYC, Intel Xeon).", "HSE06-D3(BJ) single point, with a search for lower electronic states, 4 runs (93 to 99 atoms): 435 to 1,658 s each on 16 vCPUs (AMD EPYC, Intel Xeon).", "rev-vdW-DF2 single point of a molecule in the DFT code, with a search for lower electronic states (6 atoms): 35 s on 8 vCPUs (AMD EPYC).", "optB88-vdW single point of a molecule in the DFT code, with a search for lower electronic states (6 atoms): 36 s on 8 vCPUs (AMD EPYC).", "HSE06-D3(BJ) single point of a molecule in the DFT code, with a search for lower electronic states (6 atoms): 16 s on one H200.", "ωB97M-V single point of a molecule in the DFT code, with a search for lower electronic states (6 atoms): 23 s on one H100.", "ωB97M-V single point, with a search for lower electronic states, 2 runs (93 to 99 atoms): 1,465 to 2,177 s each on 16 vCPUs (AMD EPYC).", "r²SCAN+rVV10 force constants by finite differences in the DFT code, 4 runs (93 to 99 atoms): 256 to 3,345 s each on 16 vCPUs (Intel Xeon).", "r²SCAN+rVV10 force constants by finite differences in the DFT code (6 atoms): 446 s on 8 vCPUs (AMD EPYC)."]}